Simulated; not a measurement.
{"formula": "Ti2Sn", "space_group": "Pnma", "property": "magnetocrystalline anisotropy and orbital moments", "method": {"name": "r²SCAN with spin–orbit coupling, in the projected form, by second variation, summed by tetrahedra, without the spins' canting", "program": "dft", "known_error": "On 20 ferromagnetic metals in our tests, given their measured structures and orders, it had the measured easy direction for 16 and the anisotropy constant within a factor of two for 10, but another order can reverse its sign. r²SCAN has no unique form for spins that can tilt. On 60 random magnets with small cells, in the DFT code but with smearing, older PAW data and coarser k-meshes, the spin–orbit part in its multicollinear form, which we trust less, differed from the projected form's by a median of 21%, and had the other sign for 6."}, "notes": ["In the calculated order, spins are opposed in all of the Ti2–Ti2 pairs at 2.89 Å and in none of the Ti1–Ti2 pairs at 2.91 Å. An element's sites are numbered as they come in the structure. The real crystal's pattern can be another.", "The anisotropy is for 0 K, and includes the dipolar energy. We haven't tested the orbital moments against measurements.", "The remaining notes are on the crystal's structure and ground state.", "r²SCAN can give a metal moments that are too large, or that the real one lacks, and can choose the wrong order."], "caution": "Some of these results are doubtful; see the notes after them.", "structure": {"cell": {"a": 5.614, "b": 4.556, "c": 8.664}, "sites": [["Ti", "4c", 0.1256, 0.25, 0.1968], ["Ti", "4c", 0.1508, 0.25, 0.5325], ["Sn", "4c", 0.1696, 0.25, 0.8644]], "relaxed_in": "r²SCAN", "starting_structure": "a calculated one from the Alexandria database"}, "values": {"anisotropy_constant_MJ_per_m3": 0.024, "anisotropy_energy_meV_per_magnetic_atom": 0.0042, "easy_axis": "b", "hard_axis": "c", "direction_is_clear_of_the_k_point_error": false, "orbital_moments_μB": {"spins along b": {"Ti1": -0.011, "Ti2": -0.011}, "spins along a": {"Ti1": -0.015, "Ti2": -0.017}}}, "ground_state": {"method": "r²SCAN", "program": "dft", "energy_above_hull_meV_per_atom": 0, "magnetic_order": "antiferromagnetic", "kind_of_order_is_decided_in_this_method": false}, "notes_on_the_results": {"notes": ["Spin–orbit coupling is added to the collinear state by second variation. In r²SCAN the spin moments within atomic spheres are Ti1 ±0.63, Ti2 ±0.64 μB.", "The easiest direction comes out as b. Spins along a cost 0.0042 meV per magnetic atom more, and along c, the hardest, 0.0059. The barrier between the first two is K = 0.0241 MJ/m³, to within about 0.0345 from the k-points and how they are summed. K is too near its error, so which direction is easier isn't settled.", "In meV per magnetic atom, the energy along a less that along b is made of −0.0007 from spin–orbit coupling in second variation with smearing, +0.0001 from removing the smearing and +0.0048 from the dipolar fields between the atoms (without a sample's shape). Half the change in each element's spin–orbit energy is Ti −0.0044, Sn +0.0035. That splits what two elements cause together equally between them, and would add up to the first part if second order were exact.", "Orbital moments are means over a site's atoms, projected on orthogonalised (Löwdin) atomic orbitals, in second variation, and positive where parallel to the atom's spin.", "The elements' parts nearly cancel, so second variation may be far off a self-consistent result.", "The dipolar part is summed over the spin density of the run without spin–orbit coupling. It leaves out each atom's field on itself, taking an atom to be all the points that lie nearest to it. With touching spheres as the atoms, it would be +0.0050 meV per magnetic atom, in place of +0.0048.", "In its projected form, r²SCAN sees the spin density only along the direction that is being tested, so a tilt of the spins away from that direction has no exchange field. Symmetry lets the spins cant when they lie along some of these directions. The projected form leaves out the energy of that canting, which can exceed the whole anisotropy, and reverse its sign.", "The finest k-mesh has 1,536 points. The directions' energies are summed on it by tetrahedra, which have no smearing but converge more slowly with the k-mesh. The density, the spin and orbital moments and the elements' shares have a Gaussian smearing of 0.1 eV. The PAW data and the cutoff, of 396 eV, are the defaults of the DFT code.", "The remaining notes are on the crystal's structure and ground state.", "The magnetic order is undecided, since the lowest states are too close to rank with confidence."]}, "run_times": {"this_property": ["r²SCAN single point (12 atoms, 192 k-points, spin-polarised): 27 s on 8 vCPUs (Intel Xeon).", "NumPy and SciPy, dipolar sum over the spin density: 4 s on 8 vCPUs (Intel Xeon).", "r²SCAN single point with force-theorem magnetic anisotropy, continued from the converged state (12 atoms, 192 k-points, 1,536-point k-mesh for the non-self-consistent bands, spin-polarised): 4.8 min on 8 vCPUs (Intel Xeon).", "Together these used 42 vCPU-minutes."]}}